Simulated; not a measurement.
{"formula": "Ba5(BO3)3Cl", "space_group": "C222_1", "property": "large polarons", "method": {"name": "r²SCAN, by Fröhlich's model and Feynman's solution of it, from the band masses, the Born charges and the vibrations at Γ", "program": "dft", "known_error": "In our tests on six simple semiconductors and halides, the electrons' coupling lay within 20% of the value that follows from measurements in five (listed by Devreese, arXiv:cond-mat/0004497) and was half of it in CuCl (whose measured phonon we took from memory), and holes, edges of d or f bands and compounds of Pb, Bi or Po weren't tested."}, "notes": ["Masses are in electron masses, at the polar phonons' energy from each band edge, and α is the Fröhlich coupling. The model leaves out short-range forces, which can trap a carrier whatever its α.", "Here k is in the reciprocal vectors of the cell that is given.", "The remaining notes are on the crystal's structure and ground state.", "The gap in r²SCAN is typically 20 to 30% too narrow, by our tests."], "caution": "Some of these results are doubtful; see the notes after them.", "values": {"electron_frohlich_coupling": 3.55, "electron_polaron_binding_meV": 158, "electron_polaron_mass_m_e": 1.5, "hole_frohlich_coupling": 7.68, "hole_polaron_binding_meV": null, "hole_polaron_mass_m_e": null, "mean_longitudinal_polar_phonon_meV": 42}, "structure": {"cell": {"a": 10.491, "b": 14.918, "c": 7.914}, "sites": [["Ba", "4a", 0.2392, 0, 0], ["Ba", "4b", 0, 0.3631, 0.25], ["Ba", "4b", 0, 0.6411, 0.25], ["Ba", "8c", 0.1349, 0.1297, 0.5575], ["B", "4a", 0.6267, 0, 0], ["B", "8c", 0.1945, 0.2095, 0.9692], ["O", "4a", 0.4938, 0, 0], ["O", "8c", 0.1208, 0.1492, 0.8804], ["O", "8c", 0.1433, 0.2917, 0.0142], ["O", "8c", 0.1796, 0.3117, 0.5098], ["O", "8c", 0.1901, 0.4992, 0.8471], ["Cl", "4b", 0, 0.0471, 0.25]], "relaxed_in": "r²SCAN", "starting_structure": "a calculated one from the Materials Project"}, "ground_state": {"method": "r²SCAN", "program": "dft", "energy_above_hull_meV_per_atom": 0, "magnetic_order": "none"}, "notes_on_the_results": {"notes": ["ε∞ is 3.09 and ε₀ is 10.9, and 1/ε∞ − 1/ε₀, as a mean over directions, is 0.231. The longitudinal polar modes that screen most lie between 28 and 159 meV. One mean stands for them only roughly.", "Electrons, at Γ: the conductivity mass is 0.66, and α uses ⟨√m⟩² = 0.67. Summed over the polar modes, α is 3.55, and with a mean phonon of 42 meV the length √(ħ/2mω) is 11.6 Å. The polaron is bound by 158 meV, and its mass is 1.5.", "Holes, at the zone-boundary point k = (0, 1, 0): the conductivity mass is 2.8, and α uses ⟨√m⟩² = 3.1. Summed over the polar modes, α is 7.68, and with a mean phonon of 42 meV the length √(ħ/2mω) is 5.4 Å. The polaron is bound by 385 meV, and its mass is 140. With the band's anisotropy, the coupling is taken to add to the polaron's mass as α = 8.70 would in a round band. By direction and band, the masses run from about 1.5 to 6.5 or more, so one mass stands for them only roughly. The polaron's binding and mass count as no value, since so strongly coupled a carrier may well trap itself and hop, which a large polaron's model doesn't describe."]}, "run_times": {"this_property": ["r²SCAN DFPT Γ-point phonons, permittivity and Born charges with their ground state (36 atoms, 3×3×3 k-mesh, further k-points of its own for the field's response): 1.9 min on 16 vCPUs (AMD EPYC).", "r²SCAN single point with band energies, 2 runs (36 atoms, 3×3×3 k-mesh, bands at 56 k-points): 26 to 93 s each on 16 vCPUs.", "Together these used 63 vCPU-minutes."]}}